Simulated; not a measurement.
{"formula": "Er5Au2Bi", "space_group": "I4/mcm", "property": "Mössbauer parameters", "of": {"nucleus": "197Au"}, "method": {"name": "r²SCAN", "program": "our DFT code", "known_error": "Those of linear gold(I) were 11 to 38% too small, and those of square-planar gold(III) up to 1.9 mm/s off, most of all where the measured one is near zero."}, "notes": ["Spin–orbit coupling is left out, which can move the gradients at and beside Au and Bi. In our tests it moved some heavy elements' by next to nothing, and Bi's in Bi₂Se₃ by over half.", "The line was fitted to shifts from −1.47 to +2.45 mm/s, so one outside that range may be further off.", "The remaining notes are on the crystal's structure and ground state.", "Er is calculated as trivalent, with its 4f electrons held in the core, so their moment and levels are left out. Its PAW file is pslibrary's, regenerated with an added f projector that was set by agreement with VASP.", "The ground state's values with spin–orbit coupling are our DFT code's without it, plus the changes that VASP finds in r²SCAN, since our DFT code can't add it with our PAW files that hold 4f electrons in the core."], "values": {"sites": {"Au": {"isomer_shift_mm_per_s": null, "quadrupole_splitting_mm_per_s": -2.2, "Vzz_1e21_V_per_m2": -19.6, "asymmetry": 0.59, "Vzz_axis": "at right angles to c"}}}, "structure": {"cell": {"a": 8.022, "c": 12.921}, "sites": [["Er", "4c", 0, 0, 0], ["Er", "16l", 0.154, 0.654, 0.1395], ["Au", "8h", 0.3615, 0.8615, 0], ["Bi", "4a", 0, 0, 0.25]], "relaxed_in": "r²SCAN", "starting_structure": "a calculated one from the Materials Project"}, "ground_state": {"method": "r²SCAN", "program": "our DFT code", "energy_above_hull_meV_per_atom": null, "magnetic_order_without_4f_moments": "none"}, "notes_on_the_results": {"notes": ["The parameters are for atoms at rest. Velocities are for the γ ray of 77.3 keV. The splitting has the sign of eQVzz, for the ground level's tabulated quadrupole moment Q of +547 mb (Stone, IAEA, INDC(NDS)-0833, 2021).", "At Au the isomer shift comes out as +6.74 mm/s.", "By Löwdin's projections in our DFT code, Au's d orbitals hold 9.48 electrons, and dxy + dx²−y² − (dxz + dyz)/2 − dz² is +0.02, with z along the axis of Vzz. These counts move charge from anions to cations, so they compare only between sites with like neighbours, and to about 0.03 electron. A positive imbalance makes Vzz more positive, but uneven p orbitals, which aren't counted, often outweigh it.", "The isomer shift is against a source in Pt, from the density at the nucleus by a straight line that is fitted to the measured shifts of 12 sites. It misses those by nearly a fifth of their range, so the shift isn't given as a value. Any hyperfine field from the 4f moments of Er is left out.", "The remaining notes are on the crystal's structure and ground state.", "We don't give the energy above the hull, which is in doubt."]}, "run_times": {"this_property": ["Our DFT code, r²SCAN single point with electric field gradients (16 atoms, 8×8×8 k-mesh): 4.1 min on 4 vCPUs (Intel Xeon).", "Our DFT code, r²SCAN single point with electric field gradients on a coarser k-mesh as a check (16 atoms, 6×6×6 k-mesh): 56 s on 4 vCPUs (Intel Xeon).", "Our DFT code, r²SCAN single point (16 atoms, 6×6×6 k-mesh): 54 s on 4 vCPUs (AMD EPYC).", "Together these used 24 vCPU-minutes."]}}